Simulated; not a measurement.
{"material": "amorphous SiO₂/largely crystalline HfO₂ with an oxide layer of 75% Th and 25% Ba", "family": "dipole layers between amorphous silica and largely crystalline hafnia", "design": {"dopant": "Th", "codopant": "Ba", "share": 25}, "added_cations_1e14_per_cm2": {"Ba": 1.81, "Th": 5.44}, "method": "Learned potentials made this structure. NEP89 quenched the two films, and PET-MAD relaxed them, and then, with every mass set to 25 u, melted the middle of the stack at 5000 K, held it at 3200 K for 4.5 ps, cooled it to 1400 K in 9 ps and then to 100 K, and relaxed it. r²SCAN at 500 eV (PAW, Γ point, dipole correction) then relaxed it for up to 12 steps, towards 0.12 eV/Å. Atoms tagged 0 stayed where the potentials put them, and those tagged 2 moved as one body. The undoped stacks' and crystalline oxides' values were calculated beforehand in the DFT code, with the same PAW files. A threshold shift is the vacuum step of a blank, which is the same stack with a layer of HfO₂, less this stack's.", "check_against_measurements": "This method missed its check: for six elements, differences between mean shifts were 0.32 V off, where 0.25 was allowed and predicting no change gives 0.44. That supports a large change's direction, and not its size. The other quantities are unchecked. No measured shift was compared for Ba. No measured shift was compared for Th.", "limits": "There is no silicon channel, gate metal or fixed charge, and the layer was put at the interface by hand. The potentials have no explicit long-range electrostatics. PET-MAD's energies favour large dipoles more than r²SCAN's do, so it probably exaggerates differences between layers. The slab's free faces can set its gap. The melt's height is fixed by an assumed volume for each oxide, which the added thickness mostly repeats.", "note": "This is one small glass. Its step scatters from glass to glass by 0.6 to 1.2 V, depending on the layer, so only the mean of many is a prediction. A state's shares are as the DFT code divides it among the atoms, and another division would give other shares.", "zero_of_the_shifts": "The blank only adds HfO₂ to HfO₂, which should shift nothing, yet its vacuum step lies 0.26 ± 0.05 V from that of the stack with no layer, for an unknown cause. So the zero of these shifts is unsure by about that much, and those from the blank were mostly more negative than the measured ones.", "threshold_shift_of_all_cells_V": {"mean": -0.793, "standard_error": 0.072, "cells": 128, "mean_from_the_stack_with_no_layer": -0.529}, "r2SCAN": {"vacuum_step_hafnia_less_silica_eV": 0.105, "slab_gap_eV": 3.894, "highest_filled_state_shares": {"Si": 0.01, "O": 0.94, "Hf": 0.0, "Ba": 0.0, "Th": 0.04}, "lowest_empty_state_shares": {"Si": 0.2, "O": 0.7, "Hf": 0.0, "Ba": 0.04, "Th": 0.06}, "threshold_shift_V": -1.71, "largest_force_left_eV_per_angstrom": 0.599, "dopants": {"Ba": {"effective_coordination_number": 5.97, "oxygen_bond_angstrom": 2.796, "share_of_its_oxygens_on_Si": 0.77, "share_of_its_oxygens_on_Hf": 0.31}, "Th": {"effective_coordination_number": 5.52, "oxygen_bond_angstrom": 2.332, "share_of_its_oxygens_on_Si": 0.46, "share_of_its_oxygens_on_Hf": 0.54}}, "Si_O_Si_bridges": 40, "oxygens_on_one_Si": 16, "O_O_bonds": 0}, "structure_from_the_learned_potentials": {"cell_angstrom": [10.5, 10.5, 30.0], "elements": "Si Si O O Si O O Si O Si Si Si O O O O Si Si O O O O Si O O O O O Si O Si O O O O O Si O Si O Si O O O O O O O O O Si O Si Si Si Si O Si O O O O O Si Si O O O O O O Si O Hf O Hf O O O O O O O O O Hf O Hf Hf O O O O O O Hf Hf O Hf Hf O O O O O O Hf Hf O Hf Hf Hf O O Hf O Hf O O Hf O Hf O O Hf Hf O Hf O O O O O O Hf O O O O Hf O Hf O O Ba O O O Ba Th O O O O Th Th O O O Th O Th O O O Th", "tags": "0110000100011010001011010101101001010110101110000001011100011110110101012221211111212112122112121111211222211121222122222222121122211122112211111111111111111111111111", "positions_angstrom": [[4.136, 7.156, 6.431], [3.574, 9.989, 17.495], [7.62, 2.52, 11.012], [8.192, 3.64, 8.75], [0.783, 10.255, 6.083], [3.46, 0.611, 9.116], [5.888, 6.121, 8.65], [3.156, 7.176, 11.144], [10.328, 5.417, 8.028], [1.398, 2.364, 6.577], [1.23, 7.497, 6.002], [9.972, 7.253, 14.085], [0.403, 9.259, 11.909], [1.045, 3.868, 6.153], [3.117, 2.886, 10.561], [9.166, 0.664, 8.948], [3.33, 0.616, 7.508], [4.938, 7.411, 9.047], [8.721, 8.357, 14.272], [4.761, 0.127, 6.969], [8.252, 1.273, 15.816], [10.06, 0.28, 21.079], [5.347, 4.935, 7.628], [5.244, 1.389, 10.927], [4.253, 4.158, 8.537], [4.558, 9.483, 18.755], [7.31, 9.97, 7.184], [0.651, 6.0, 10.216], [0.798, 9.036, 10.387], [4.71, 5.647, 6.312], [8.778, 3.352, 10.257], [0.608, 2.029, 7.958], [0.932, 1.259, 5.448], [0.951, 0.023, 9.713], [3.703, 7.352, 7.99], [3.237, 5.566, 10.69], [5.804, 9.42, 7.253], [5.4, 4.016, 10.991], [2.398, 7.556, 18.018], [8.168, 1.87, 6.803], [0.089, 1.306, 9.302], [9.794, 10.191, 6.68], [2.168, 8.142, 10.209], [2.947, 8.639, 16.833], [2.943, 7.615, 12.642], [0.265, 6.257, 5.559], [1.03, 7.616, 7.632], [5.348, 8.243, 6.185], [2.071, 10.156, 7.102], [5.714, 8.797, 8.756], [7.937, 3.423, 7.176], [10.186, 2.492, 10.331], [8.584, 0.428, 7.427], [3.641, 1.286, 10.574], [3.993, 4.223, 10.171], [0.004, 5.394, 11.612], [6.418, 3.913, 6.999], [10.377, 4.962, 6.466], [2.784, 7.264, 5.575], [4.677, 7.568, 10.612], [9.075, 4.713, 11.083], [6.746, 7.14, 13.17], [1.054, 0.993, 13.98], [0.256, 6.779, 8.797], [6.105, 2.631, 11.576], [2.738, 3.438, 15.291], [2.973, 2.084, 6.878], [10.09, 8.146, 9.558], [0.846, 8.879, 5.232], [0.929, 4.375, 12.418], [8.918, 4.305, 6.221], [7.026, 8.388, 14.127], [3.541, 0.313, 24.704], [10.161, 7.311, 23.24], [6.027, 2.061, 22.94], [8.412, 5.5, 20.631], [6.024, 5.56, 22.947], [4.47, 7.336, 21.048], [2.291, 0.311, 20.639], [5.667, 2.929, 16.396], [6.842, 5.816, 19.313], [4.502, 3.764, 21.13], [0.775, 9.059, 22.948], [10.149, 2.123, 19.242], [0.773, 5.562, 22.953], [6.458, 4.111, 17.963], [9.81, 9.395, 18.904], [2.248, 2.062, 24.332], [6.279, 0.295, 19.21], [8.789, 3.81, 24.709], [8.75, 2.066, 22.745], [2.026, 5.385, 20.098], [7.536, 0.497, 20.718], [3.503, 2.068, 22.748], [0.403, 3.842, 17.404], [10.16, 3.811, 23.237], [3.66, 1.954, 20.622], [2.287, 2.739, 19.386], [9.886, 5.763, 17.059], [9.229, 2.373, 17.258], [6.025, 9.06, 22.945], [2.026, 8.578, 19.287], [10.014, 3.87, 21.127], [3.501, 9.059, 22.752], [3.539, 3.81, 24.707], [8.747, 5.56, 22.752], [2.247, 5.56, 24.337], [0.731, 0.3, 19.225], [4.516, 4.319, 18.519], [3.518, 9.126, 20.624], [2.246, 9.059, 24.335], [8.731, 9.132, 20.617], [8.789, 0.314, 24.699], [8.788, 7.311, 24.71], [7.496, 9.059, 24.333], [7.444, 3.737, 20.727], [10.164, 0.311, 23.232], [6.348, 3.81, 24.758], [3.498, 5.56, 22.75], [7.498, 2.062, 24.329], [3.538, 7.31, 24.705], [4.913, 0.312, 23.234], [6.35, 0.313, 24.758], [1.098, 3.809, 24.764], [8.618, 2.184, 20.637], [7.496, 5.56, 24.335], [10.441, 0.68, 17.213], [0.719, 4.058, 19.464], [1.1, 0.312, 24.758], [1.098, 7.313, 24.768], [6.348, 7.311, 24.761], [6.969, 8.698, 19.797], [7.167, 10.003, 17.609], [1.136, 6.735, 17.455], [4.91, 3.81, 23.233], [8.75, 9.057, 22.75], [7.638, 2.174, 18.569], [9.427, 7.302, 21.09], [0.776, 2.063, 22.945], [4.91, 7.309, 23.234], [6.151, 2.656, 13.178], [3.934, 5.508, 20.203], [8.355, 4.201, 16.846], [4.881, 1.752, 19.025], [7.7, 8.554, 11.184], [2.424, 0.523, 17.934], [9.628, 5.361, 19.077], [9.974, 6.671, 12.535], [7.074, 4.886, 14.478], [2.247, 2.638, 13.379], [2.765, 0.622, 11.722], [3.887, 1.006, 14.076], [9.68, 5.97, 15.023], [6.747, 9.811, 13.368], [5.966, 0.99, 14.899], [6.261, 7.565, 17.843], [0.665, 8.194, 14.619], [4.825, 0.196, 21.078], [8.622, 7.376, 17.263], [2.066, 9.61, 13.513], [6.159, 5.669, 16.734], [3.478, 2.695, 17.196], [4.524, 0.396, 16.585], [6.466, 8.52, 15.619], [3.775, 6.808, 18.463], [9.082, 9.556, 16.577]]}, "structure_after_r2SCAN": {"cell_angstrom": [10.5, 10.5, 30.0], "elements": "Si Si O O Si O O Si O Si Si Si O O O O Si Si O O O O Si O O O O O Si O Si O O O O O Si O Si O Si O O O O O O O O O Si O Si Si Si Si O Si O O O O O Si Si O O O O O O Si O Hf O Hf O O O O O O O O O Hf O Hf Hf O O O O O O Hf Hf O Hf Hf O O O O O O Hf Hf O Hf Hf Hf O O Hf O Hf O O Hf O Hf O O Hf Hf O Hf O O O O O O Hf O O O O Hf O Hf O O Ba O O O Ba Th O O O O Th Th O O O Th O Th O O O Th", "tags": "0110000100011010001011010101101001010110101110000001011100011110110101012221211111212112122112121111211222211121222122222222121122211122112211111111111111111111111111", "positions_angstrom": [[4.136, 7.156, 6.431], [3.125, 9.883, 17.267], [7.557, 2.444, 10.961], [8.192, 3.64, 8.75], [0.783, 10.255, 6.083], [3.46, 0.611, 9.116], [5.888, 6.121, 8.65], [3.065, 7.154, 11.113], [10.328, 5.417, 8.028], [1.398, 2.364, 6.577], [1.23, 7.497, 6.002], [9.636, 7.199, 13.975], [0.253, 9.261, 11.823], [1.045, 3.868, 6.153], [3.07, 2.854, 10.542], [9.166, 0.664, 8.948], [3.33, 0.616, 7.508], [4.938, 7.411, 9.047], [8.28, 8.196, 14.089], [4.761, 0.127, 6.969], [8.017, 1.145, 15.538], [9.547, 0.13, 20.835], [5.347, 4.935, 7.628], [5.171, 1.345, 10.97], [4.253, 4.158, 8.537], [4.101, 9.359, 18.501], [7.31, 9.97, 7.184], [0.582, 6.004, 10.215], [0.74, 9.03, 10.331], [4.71, 5.647, 6.312], [8.726, 3.316, 10.259], [0.608, 2.029, 7.958], [0.932, 1.259, 5.448], [0.935, 0.009, 9.654], [3.703, 7.352, 7.99], [3.178, 5.532, 10.673], [5.804, 9.42, 7.253], [5.355, 3.977, 10.976], [1.909, 7.47, 17.77], [8.168, 1.87, 6.803], [0.084, 1.311, 9.301], [9.794, 10.191, 6.68], [2.078, 8.107, 10.156], [2.454, 8.556, 16.581], [2.769, 7.596, 12.601], [0.265, 6.257, 5.559], [1.03, 7.616, 7.632], [5.348, 8.243, 6.185], [2.071, 10.156, 7.102], [5.714, 8.797, 8.756], [7.937, 3.423, 7.176], [10.155, 2.475, 10.342], [8.584, 0.428, 7.427], [3.578, 1.24, 10.596], [3.952, 4.198, 10.166], [-0.139, 5.423, 11.576], [6.418, 3.913, 6.999], [10.377, 4.962, 6.466], [2.784, 7.264, 5.575], [4.558, 7.582, 10.579], [8.973, 4.694, 11.048], [6.516, 7.089, 12.651], [0.812, 0.904, 13.843], [0.256, 6.779, 8.797], [6.051, 2.596, 11.563], [2.384, 3.522, 15.146], [2.973, 2.084, 6.878], [10.043, 8.15, 9.483], [0.846, 8.879, 5.232], [0.782, 4.44, 12.403], [8.918, 4.305, 6.221], [6.56, 8.136, 13.854], [2.989, 0.161, 24.464], [9.609, 7.159, 23.0], [5.475, 1.91, 22.7], [7.97, 5.372, 20.371], [5.472, 5.408, 22.708], [3.978, 7.208, 20.815], [1.827, 0.189, 20.413], [5.298, 2.72, 16.33], [6.383, 5.789, 19.187], [4.041, 3.628, 20.916], [0.223, 8.907, 22.708], [9.753, 1.964, 19.025], [0.221, 5.41, 22.714], [6.091, 3.868, 17.985], [9.314, 9.255, 18.669], [1.696, 1.91, 24.092], [5.913, 0.128, 18.775], [8.237, 3.658, 24.469], [8.198, 1.914, 22.505], [1.549, 5.251, 19.883], [7.019, 0.338, 20.439], [2.951, 1.916, 22.508], [0.026, 3.709, 17.218], [9.608, 3.659, 22.997], [3.251, 1.808, 20.388], [1.886, 2.633, 19.182], [9.437, 5.616, 16.868], [8.896, 2.202, 17.003], [5.473, 8.908, 22.705], [1.524, 8.524, 19.01], [9.452, 3.71, 20.891], [2.949, 8.907, 22.512], [2.987, 3.659, 24.467], [8.195, 5.408, 22.512], [1.695, 5.408, 24.097], [0.314, 0.104, 19.004], [4.092, 4.195, 18.365], [3.058, 9.008, 20.389], [1.694, 8.908, 24.096], [8.218, 9.007, 20.369], [8.237, 0.162, 24.459], [8.236, 7.159, 24.47], [6.944, 8.907, 24.093], [6.991, 3.54, 19.993], [9.612, 0.159, 22.992], [5.796, 3.658, 24.518], [2.946, 5.408, 22.51], [6.946, 1.91, 24.089], [2.986, 7.158, 24.465], [4.361, 0.16, 22.994], [5.798, 0.161, 24.518], [0.546, 3.657, 24.524], [8.171, 1.962, 20.345], [6.944, 5.408, 24.095], [10.108, 0.495, 17.006], [0.269, 3.894, 19.268], [0.548, 0.16, 24.518], [0.546, 7.161, 24.528], [5.796, 7.16, 24.521], [6.548, 8.647, 19.356], [6.614, 9.81, 17.012], [0.659, 6.654, 17.198], [4.358, 3.659, 22.993], [8.198, 8.905, 22.51], [7.299, 1.738, 18.239], [8.899, 7.169, 20.847], [0.224, 1.911, 22.705], [4.358, 7.157, 22.994], [6.101, 2.638, 13.156], [3.452, 5.38, 19.984], [7.962, 4.029, 16.769], [4.52, 1.632, 18.807], [7.896, 8.768, 11.231], [2.023, 0.449, 17.732], [9.263, 5.294, 18.891], [9.791, 6.734, 12.404], [6.584, 4.979, 14.406], [2.008, 2.62, 13.257], [2.636, 0.534, 11.653], [3.607, 1.171, 13.961], [9.354, 5.854, 14.821], [6.317, 9.692, 13.426], [5.712, 0.98, 14.855], [5.742, 7.342, 17.538], [0.209, 8.261, 14.565], [4.327, 0.036, 20.861], [8.169, 7.219, 16.982], [1.869, 9.587, 13.529], [5.743, 5.372, 16.681], [3.07, 2.625, 17.006], [4.066, 0.213, 16.298], [5.874, 7.727, 15.219], [3.26, 6.694, 18.226], [8.737, 9.374, 16.346]]}, "run_times": ["melt and quench of 2 cells with the learned potential PET-MAD, 64 runs (166 atoms): 2,287 to 4,981 s each on 4 vCPUs (AMD EPYC, Intel Xeon).", "r²SCAN relaxation, 128 runs (166 atoms): 161 to 1,592 s each on 16 vCPUs (AMD EPYC, Intel Xeon).", "HSE06 single point, 4 runs (166 atoms): 442 to 631 s each on 16 vCPUs (AMD EPYC)."]}